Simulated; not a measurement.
{"formula": "Si2Te2I", "space_group": "P-1", "property": "relaxed structure and formation energy", "method": {"name": "r²SCAN+rVV10", "program": "dft", "known_error": "On layered crystals in our tests, it missed measured formation enthalpies by 0.08 eV per atom and volumes by 1.9% on average. Its competing phases and elements may have used any of our builds. Put on one zero, their energies agreed within 0.13 meV per atom in nine of ten, but about one magnetic run in fifty ended in another state."}, "notes": ["A learned potential took the relaxation's first steps, and DFT finished it. No distortion of lower symmetry was looked for, except any that an order of spins or orbitals brings, so the crystal may be unstable against one.", "The values with spin–orbit coupling rest on a further run, with no atom moved. All the others leave it out.", "The hull is built from a list of measured and predicted phases of these elements, in the same method. Most of those were relaxed by a learned potential and then loosely by DFT, which in a few left the potential's cell as it was.", "A label such as Si1 counts that element's sites, in the structure's order.", "Our list of phases has no other structure of this formula, so none was compared.", "The gap in r²SCAN+rVV10 is typically 20 to 30% too narrow, by our tests."], "values": {"formation_energy_eV_per_atom": -0.133, "energy_above_hull_meV_per_atom": 37, "cohesive_energy_eV_per_atom": 3.35, "band_gap_eV": 1.49, "gap_is_direct": false, "least_direct_gap_eV": 1.89, "density_g_per_cm3": 4.1, "volume_Å3_per_atom": 35.49, "magnetic_order": "none", "formation_energy_with_spin_orbit_eV_per_atom": -0.124, "band_gap_with_spin_orbit_eV": 1.43, "least_direct_gap_with_spin_orbit_eV": 1.82, "dimensions_of_bonding": 2, "is_polar": false, "nearest_neighbours_Å": {"Si–Si": 2.34, "Si–I": 2.48, "Si–Te": 2.5}, "neighbours": {"Si1": "1 Si at 2.34 Å and 3 Te at 2.52 Å [SiTe₃, with angles of 102, 103 and 116°]", "Si2": "2 Si at 2.34 and 2.37 Å, 1 I at 2.48 Å and 1 Te at 2.50 Å", "Te1": "2 Si at 2.52 Å (77° apart)", "Te2": "2 Si at 2.50 and 2.52 Å (102° apart)", "I": "1 Si at 2.48 Å"}, "lowest_mixture_of_other_formulas": [{"formula": "Si2Te3", "space_group": "P1", "share_of_atoms": 0.667, "formation_energy_eV_per_atom": -0.097, "structure_is_from": "our own calculations"}, {"formula": "SiI3", "space_group": "R-3", "share_of_atoms": 0.267, "formation_energy_eV_per_atom": -0.393, "structure_is_from": "the Materials Project"}, {"formula": "Si", "share_of_atoms": 0.067}], "energy_above_that_mixture_meV_per_atom": 37}, "structure": {"cell": {"a": 6.863, "b": 7.451, "c": 7.976, "alpha": 103.97, "beta": 89.78, "gamma": 115.48}, "sites": [["Si", "2i", 0.0275, 0.226, 0.0437], ["Si", "2i", 0.3429, 0.5212, 0.038], ["Te", "2i", 0.0918, 0.0396, 0.2464], ["Te", "2i", 0.2618, 0.6816, 0.8222], ["I", "2i", 0.4273, 0.7249, 0.3459]], "relaxed_in": "r²SCAN+rVV10", "before_relaxation": {"source": "a calculated one from the Alexandria database", "space_group": "P-1", "cell": {"a": 6.945, "b": 7.653, "c": 8.43, "alpha": 104.04, "beta": 90.24, "gamma": 114.56}, "sites": [["Si", "2i", 0.0323, 0.2255, 0.0396], ["Si", "2i", 0.3411, 0.5161, 0.0373], ["Te", "2i", 0.0902, 0.0403, 0.2341], ["Te", "2i", 0.255, 0.6779, 0.836], ["I", "2i", 0.4237, 0.7118, 0.3325]]}}, "notes_on_the_results": {"notes": ["Through its 3 Te, Si1 shares an edge with 1 Si, and a corner with 1 Si (Si–Te–Si 102°). Through its 1 Te and 1 I, Si2 shares a corner with 1 Si (Si–Te–Si 102°).", "The strongest bonds, judged by their lengths, form layers, and the shortest contact between those is I–I at 3.93 Å.", "The formation energy is relative to diamond Si, trigonal Te and solid I₂.", "No moments survive from a start with parallel spins.", "The band gap is indirect, from the zone-boundary point k = (0, 0.5, 0) to a point near k = (−0.48, 0.47, 0.09). The least direct gap lies at a point near k = (0.03, 0.31, −0.11). Here k is in the reciprocal axes of the conventional cell."]}, "run_times": {"relaxation_and_ground_state": ["The learned potential PET-MAD, first guess at the structure, which DFT may not use (10 atoms): 16 s on 4 vCPUs (AMD EPYC).", "r²SCAN+rVV10 single point (10 atoms, 36 k-points, spin-polarised): 9 s on 16 vCPUs (Intel Xeon).", "r²SCAN+rVV10 single point (10 atoms, 18 k-points): 9 s on 4 vCPUs (Intel Xeon).", "r²SCAN+rVV10 relaxation, 2 runs (10 atoms): 10 s (120 k-points, 2 steps) and 22 s (36 k-points, 10 steps) on 16 vCPUs.", "r²SCAN+rVV10 single point with band energies, 2 runs (10 atoms, 36 k-points): 13 s (bands at 126 k-points) and 13 s (bands at 59 k-points) on 16 vCPUs (Intel Xeon).", "r²SCAN+rVV10 single point with band energies (10 atoms, 36 k-points, bands at 15 k-points): 33 s on 4 vCPUs (Intel Xeon).", "r²SCAN+rVV10+SOC single point with band energies (10 atoms, 18 k-points, bands at 14 k-points): 14 s on 16 vCPUs (Intel Xeon).", "Together these used 25 vCPU-minutes."]}}